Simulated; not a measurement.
{"formula": "Zr3N", "space_group": "Cmme", "property": "surface energy and work function", "of": {"face": "(0 1 0)", "terminations": ["2 Zr, with Zr2N at 2.30 Å beneath it as cut", "Zr2N, with Zr2N at 2.30 Å beneath it as cut"]}, "method": {"name": "r²SCAN on a slab", "program": "dft", "known_error": "In our r²SCAN tests, work functions were 0.2 eV too low on average and up to 0.7 (37 faces of 16 crystals), and five elements' mean surface energies within 21% of measurement; compounds' are untested."}, "notes": ["The surface stress is rough: in our test on one face of a metal, it went from 0.8 to 1.9 N/m with the mesh and the thickness.", "The cut breaks 38.2 Zr–Zr (3.14 to 3.37 Å) and 4.8 Zr–N (2.31 Å) bonds per nm², for the two new faces together.", "The slab's two sides differ, so its energy and stress are their means, and any pair of numbers is in the order of the terminations.", "The slab is bare and stoichiometric. A learned potential (PET-OMat) chose its cut and starting positions, from which r²SCAN relaxed it, with its middle held. A reconstruction may have been missed, and no other thickness was tried."], "structure": {"cell": {"a": 4.568, "b": 13.799, "c": 9.167}, "sites": [["Zr", "4g", 0, 0.25, 0.1162], ["Zr", "4g", 0, 0.25, 0.6334], ["Zr", "8m", 0, 0.0801, 0.38], ["Zr", "8m", 0, 0.0871, 0.8775], ["N", "8m", 0, 0.0823, 0.6248]], "relaxed_in": "r²SCAN", "starting_structure": "a calculated one from the Alexandria database", "slab": {"atoms": 32, "thickness_A": 13.8, "surface_cell": {"a": 4.57, "b": 9.17, "gamma": 90.0}}}, "values": {"mean_surface_energy_J_per_m2": 1.63, "work_function_eV": [3.63, 3.32], "mean_tensile_surface_stress_averaged_over_directions_N_per_m": 2.3, "outer_atoms_move_out_from_slab_middle_A": [{"Zr": {"least": -0.14, "greatest": -0.04}}, {"Zr": -0.12, "N": 0.03}]}, "ground_state": {"method": "r²SCAN", "program": "dft", "energy_above_hull_meV_per_atom": 62, "magnetic_order": "none"}, "run_times": {"this_property": ["The learned potential PET-OMat, first guess at the structure, which DFT may not use (16 atoms): 7 s on 4 vCPUs (AMD EPYC).", "The learned potential PET-OMat, screening and relaxations of candidate slabs, 3 runs (at most 112 atoms): from 27 s (1 face) to 3.9 min (15 faces) on 16 vCPUs (AMD EPYC), summing to 5.2 min.", "r²SCAN relaxation in a fixed cell, 3 runs (cell with vacuum): from 46 s (32 atoms, 64 k-points, 5 steps) to 73 s (32 atoms, 32 k-points, 6 steps) on 16 vCPUs (Intel Xeon), summing to 3.1 min.", "r²SCAN single point, 6 runs: from 22 s (16 atoms, 720 k-points) to 2.3 min (16 atoms, 696 k-points) on 16 vCPUs, summing to 7.6 min.", "Together these used 4.3 vCPU-hours.", "These runs were for 3 cuts of its faces together."]}}